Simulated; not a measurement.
{"formula": "MgNiPdSn", "space_group": "F-43m", "property": "orbital make-up of the electronic states", "method": {"name": "r²SCAN, with Löwdin's projections of the states", "program": "our DFT code", "known_error": "In our tests on 61 crystals, our DFT code and VASP agreed within 0.05 eV on a centre and 1 point on a share nine times in ten, but another choice of orbitals often changes a share by 10 to 60% of itself, and typically moves a centre by 0.1 eV, or by 0.3 for an early metal's d and 0.7 for a metal's p."}, "notes": ["Our DFT code projects the states on free atoms' orbitals, made orthogonal by Löwdin's method, and our own script averages over energy, so counts and shares are approximate.", "A shell's centre is the mean energy of the middle 80% of its filled states, over all its element's atoms, and its marks are the means around their 10% and 90% points. Its count includes its share of the bonds, so a formally empty shell has one too.", "Energies are from the Fermi level, and states are counted down to −12 eV, or −17 for Sn 5s and Sn 5p. A shell may have gaps between its marks, so its centre is a mean and needn't be a level. Weight in a distant band can pull a mark far out, and the centre too.", "Densities of states are of both spins, and are converged to about 5%, except beside narrow peaks and in dips. Those at the Fermi level are averaged over about 0.1 eV, so beside a steep edge they take in its tail.", "The rest of the states lies in shells that aren't named, such as most elements' outer s, or in no orbital, as between the atoms. Most metals' empty p shells aren't projected on, so their neighbours' counts and shares take in part of that weight.", "These states are calculated without spin–orbit coupling, which would split Sn 5p."], "structure": {"cell": {"a": 6.294}, "sites": [["Mg", "4a", 0, 0, 0], ["Ni", "4c", 0.25, 0.25, 0.25], ["Pd", "4d", 0.75, 0.75, 0.75], ["Sn", "4b", 0.5, 0.5, 0.5]], "relaxed_in": "r²SCAN", "starting_structure": "a calculated one from the Open Quantum Materials Database"}, "values": {"filled_shells": {"Ni 3d": {"electrons_per_atom": 9.1, "centre_eV": -1.59, "lower_mark_eV": -2.8, "upper_mark_eV": -0.7}, "Pd 4d": {"electrons_per_atom": 9.5, "centre_eV": -3.7, "lower_mark_eV": -5.1, "upper_mark_eV": -2.0}, "Sn 5s": {"electrons_per_atom": 1.5, "centre_eV": -8.47, "lower_mark_eV": -9.9, "upper_mark_eV": -3.4}, "Sn 5p": {"electrons_per_atom": 3.4, "centre_eV": -3.84, "lower_mark_eV": -6.1, "upper_mark_eV": -0.8}}, "states_at_the_fermi_level_per_eV_per_atom": 0.42, "mean_states_per_eV_per_atom_in_ranges_from_the_fermi_level": {"−1.5 to 0 eV": 0.82, "−0.3 to 0 eV": 0.48, "0 to 0.3 eV": 0.38, "0 to 1.5 eV": 0.27}, "shares_at_the_fermi_level_percent": {"Ni 3d": 38, "Sn 5p": 29, "Pd 4d": 13, "Sn 5s": 4, "the rest": 16}, "states_at_the_fermi_level_per_eV_per_atom_of_its_element": {"Ni 3d": 0.63, "Pd 4d": 0.22, "Sn 5s": 0.066, "Sn 5p": 0.48}}, "ground_state": {"method": "r²SCAN", "program": "our DFT code", "energy_above_hull_meV_per_atom": 57, "magnetic_order": "none"}, "notes_on_the_results": {"notes": ["Within 1.5 eV of the Fermi level the density of states, per eV and atom and averaged over about 0.1 eV, is highest (3.97) at the lower end of that range. Within 1.5 eV of the Fermi level it is lowest (0.17) at the upper end of that range."]}, "run_times": {"this_property": ["Our DFT code, r²SCAN single point with density of states (4 atoms, 10×10×10 k-mesh, 18×18×18 k-mesh for the density of states): 21 s on 4 vCPUs (AMD EPYC)."]}}